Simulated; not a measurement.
{"formula": "VCo3", "space_group": "P6_3/mmc", "property": "relaxed structure and ground state", "method": {"name": "vdW-DF2", "program": "VASP 6.6.1", "in_general": "The crystal is relaxed with density functional theory in VASP, a plane-wave PAW code, using vdW-DF2, a nonlocal van der Waals functional, with spin. DFT starts from a learned potential's guess (PET-MAD or PET-OMat) where that lies near the starting structure, and from the starting structure too where the guess goes far. A few collinear magnetic orders are tried wherever a moment survives, and the relaxation keeps the starting symmetry unless such an order lowers it. All this is at 0 K, for perfectly ordered crystals, without zero-point energy, spin–orbit coupling or a Hubbard U. VASP gives the energies, forces and stresses, and our own optimiser moves the atoms and the cell, with the stress corrected for the finite cutoff."}, "values": {"volume_Å3_per_atom": 11.53, "density_g_per_cm3": 8.2, "formation_energy_eV_per_atom": -0.163, "band_gap_eV": 0.0, "magnetic_order": "none"}, "structure": {"cell": {"a": 5.081, "c": 12.378}, "sites": [["V", "2b", 0, 0, 0.25], ["V", "4f", "1/3", "2/3", 0.0893], ["Co", "6h", 0.5041, 0.0082, 0.25], ["Co", "12k", 0.1661, 0.3322, 0.5825]], "relaxed_in": "vdW-DF2", "starting_structure": "a calculated one from the Materials Project", "before_relaxation": {"space_group": "P6_3/mmc", "cell": {"a": 4.924, "c": 12.012}, "sites": [["V", "2b", 0, 0, 0.25], ["V", "4f", "1/3", "2/3", 0.089], ["Co", "6h", 0.5047, 0.0094, 0.25], ["Co", "12k", 0.1662, 0.3324, 0.5825]]}}, "notes_on_the_results": {"notes": ["Relaxed VCo₃: space group P6_3/mmc, 24 atoms in the primitive cell, 11.53 Å³ per atom, 8.20 g/cm³", "Neighbours: V1 has 12 Co at 2.54 Å [anticuboctahedron]. V2 has 12 Co (3 at 2.49, 6 at 2.54 and 3 at 2.59 Å) [cuboctahedron]. Co1 has 8 Co (2 at 2.48, 4 at 2.53 and 2 at 2.60 Å) and 4 V (2 at 2.49 and 2 at 2.54 Å) [anticuboctahedron]. Co2 has 8 Co (2 at 2.51, 4 at 2.53 and 2 at 2.55 Å) and 4 V (3 at 2.54 and 1 at 2.59 Å) [cuboctahedron]. The shortest V–V distance is 3.54 Å.", "Formation energy: −0.163 eV per atom, from bcc V (space group Im-3m) and ferromagnetic hcp Co (space group P6_3/mmc).", "Magnetism: no moments. No lower state came from starting with parallel or opposed spins. The first, coarse run had moments, which died in the relaxation.", "Band gap (vdW-DF2): none, so it is a metal. The density of states at the Fermi level, averaged over about 0.1 eV, is 0.79 per eV per atom."]}, "run_times": {"this_calculation": ["VASP, vdW-DF2 single point, 13 runs: from 5.2 min (24 atoms, 147 k-points, light settings) to 3.0 h (48 atoms, 98 k-points, spin-polarised, light settings) on 32 vCPUs, summing to 6.7 h.", "The learned potential PET-OMat, finite-difference Hessian to precondition DFT's relaxation, 2 runs (24 atoms): 7 to 8 s each on 4 vCPUs (Intel Xeon).", "VASP, vdW-DF2 relaxation, 2 runs (24 atoms, 108 k-points, spin-polarised): 55 min (4 steps) and 82 min (7 steps) on 32 vCPUs (Intel Xeon).", "VASP, vdW-DF2 single point with band energies (24 atoms, 256 k-points, bands at 72 k-points): 31 min on 32 vCPUs (AMD EPYC).", "Together these used 304 vCPU-hours."]}}